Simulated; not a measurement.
{"material": "amorphous SiO₂/largely crystalline HfO₂ with an oxide layer of 75% Li and 25% Ga", "family": "dipole layers between amorphous silica and largely crystalline hafnia", "design": {"dopant": "Li", "codopant": "Ga", "share": 25}, "added_cations_1e14_per_cm2": {"Ga": 1.81, "Li": 5.44}, "method": "Learned potentials made this structure. NEP89 quenched the two films, and PET-MAD relaxed them, and then, with every mass set to 25 u, melted the middle of the stack at 5000 K, held it at 3200 K for 4.5 ps, cooled it to 1400 K in 9 ps and then to 100 K, and relaxed it. r²SCAN at 500 eV (PAW, Γ point, dipole correction) then relaxed it for up to 12 steps, towards 0.12 eV/Å. Atoms tagged 0 stayed where the potentials put them, and those tagged 2 moved as one body. The undoped stacks' and crystalline oxides' values were calculated beforehand in the DFT code, with the same PAW files. A threshold shift is the vacuum step of a blank, which is the same stack with a layer of HfO₂, less this stack's.", "check_against_measurements": "This method missed its check: for six elements, differences between mean shifts were 0.32 V off, where 0.25 was allowed and predicting no change gives 0.44. That supports a large change's direction, and not its size. The other quantities are unchecked. No measured shift was compared for Ga. No measured shift was compared for Li.", "limits": "There is no silicon channel, gate metal or fixed charge, and the layer was put at the interface by hand. The potentials have no explicit long-range electrostatics. PET-MAD's energies favour large dipoles more than r²SCAN's do, so it probably exaggerates differences between layers. The slab's free faces can set its gap. The melt's height is fixed by an assumed volume for each oxide, which the added thickness mostly repeats.", "note": "This is one small glass. Its step scatters from glass to glass by 0.6 to 1.2 V, depending on the layer, so only the mean of many is a prediction. A state's shares are as the DFT code divides it among the atoms, and another division would give other shares.", "zero_of_the_shifts": "The blank only adds HfO₂ to HfO₂, which should shift nothing, yet its vacuum step lies 0.26 ± 0.05 V from that of the stack with no layer, for an unknown cause. So the zero of these shifts is unsure by about that much, and those from the blank were mostly more negative than the measured ones.", "threshold_shift_of_all_cells_V": {"mean": -0.715, "standard_error": 0.075, "cells": 126, "mean_from_the_stack_with_no_layer": -0.449}, "r2SCAN": {"vacuum_step_hafnia_less_silica_eV": -0.777, "slab_gap_eV": 4.014, "highest_filled_state_shares": {"Si": 0.01, "O": 0.94, "Hf": 0.02, "Li": 0.02, "Ga": 0.0}, "lowest_empty_state_shares": {"Si": 0.0, "O": 0.4, "Hf": 0.59, "Li": 0.0, "Ga": 0.02}, "threshold_shift_V": -1.198, "largest_force_left_eV_per_angstrom": 0.1, "dopants": {"Ga": {"effective_coordination_number": 4.22, "oxygen_bond_angstrom": 1.892, "share_of_its_oxygens_on_Si": 0.33, "share_of_its_oxygens_on_Hf": 1.0}, "Li": {"effective_coordination_number": 3.39, "oxygen_bond_angstrom": 1.988, "share_of_its_oxygens_on_Si": 0.85, "share_of_its_oxygens_on_Hf": 0.54}}, "Si_O_Si_bridges": 35, "oxygens_on_one_Si": 26, "O_O_bonds": 0}, "structure_from_the_learned_potentials": {"cell_angstrom": [10.5, 10.5, 28.0], "elements": "Si Si O O O Si O Si Si O O Si O O Si O O O O O O Si O O Si Si Si Si O O O Si O O O O Si O Si O O O O O Si O O O Si O O Si O Si O O Si O O O Si O Si O O O O O Si O Si O O O O Hf O Hf O Hf O O Hf O Hf Hf O O Hf O O O Hf O Hf O Hf O O O Hf O Hf O Hf Hf O Hf O O O O O O O O O O O O Hf O O O O Hf Hf O O Hf O O O Hf Hf Hf O Hf O O Hf O O O Li Li O Li O O O Ga Ga Li O Li O Li", "tags": "01101100010001111011011010111101100111011111110010010011101000001100010021211111222212222112121221111122111221211121212122121212122221222111221111111111111111", "positions_angstrom": [[5.265, 9.789, 6.3], [7.522, 5.793, 9.392], [3.771, 4.142, 17.326], [4.364, 3.748, 6.704], [6.407, 6.56, 10.315], [4.664, 4.024, 14.7], [2.082, 4.79, 7.355], [4.171, 7.804, 8.313], [0.012, 1.104, 7.026], [5.592, 9.453, 13.931], [4.382, 6.175, 8.032], [0.307, 8.926, 6.035], [2.952, 1.602, 7.51], [9.51, 2.061, 13.268], [8.782, 8.779, 11.364], [1.318, 3.39, 12.77], [7.161, 8.636, 11.545], [5.263, 8.869, 7.677], [9.893, 3.134, 10.908], [9.588, 7.828, 12.434], [6.665, 4.502, 8.825], [3.028, 9.437, 10.653], [1.827, 2.936, 9.28], [0.81, 10.486, 6.138], [1.421, 6.93, 15.694], [8.231, 9.89, 6.272], [5.276, 8.311, 17.809], [6.376, 7.212, 11.844], [5.169, 3.839, 13.161], [3.764, 0.841, 14.001], [0.596, 0.721, 8.525], [8.78, 4.004, 16.191], [1.121, 1.179, 11.848], [3.448, 6.298, 5.664], [4.139, 8.991, 5.374], [0.474, 7.646, 16.835], [4.803, 0.088, 13.056], [6.853, 3.016, 10.979], [2.056, 1.378, 8.843], [0.485, 6.441, 14.453], [9.314, 8.214, 9.87], [1.948, 5.728, 16.697], [4.756, 5.632, 14.994], [8.736, 4.882, 14.839], [10.093, 4.669, 10.413], [4.03, 9.862, 11.849], [1.498, 8.148, 5.244], [10.365, 4.466, 8.831], [0.11, 2.422, 12.152], [6.758, 9.815, 5.613], [2.825, 8.132, 7.455], [5.87, 3.418, 9.718], [8.307, 6.558, 8.124], [2.994, 7.885, 5.847], [3.853, 8.269, 9.814], [2.856, 0.33, 9.75], [5.569, 2.85, 11.998], [8.932, 0.849, 6.663], [1.583, 8.957, 11.098], [9.318, 9.075, 5.346], [3.603, 5.219, 6.924], [0.397, 2.699, 6.916], [4.455, 2.186, 7.311], [5.073, 0.924, 6.474], [4.545, 3.456, 10.776], [0.765, 5.458, 11.158], [5.297, 2.321, 8.71], [10.45, 8.149, 7.453], [1.056, 3.74, 8.025], [9.27, 10.274, 11.478], [9.045, 8.014, 8.283], [8.076, 9.159, 7.705], [2.134, 5.712, 22.696], [7.484, 4.477, 17.107], [9.13, 5.712, 22.693], [8.914, 6.709, 14.079], [4.893, 7.252, 12.511], [3.754, 5.662, 18.589], [8.303, 7.98, 15.503], [7.764, 0.743, 18.667], [9.123, 2.902, 22.752], [2.129, 0.461, 22.702], [0.381, 1.753, 22.33], [0.385, 0.5, 20.747], [9.713, 1.015, 15.058], [9.137, 9.59, 21.233], [9.135, 0.463, 22.704], [0.38, 3.226, 20.944], [3.882, 7.001, 22.329], [5.46, 8.516, 16.178], [5.685, 3.102, 15.524], [5.632, 8.151, 22.756], [7.473, 5.697, 18.676], [5.628, 0.461, 22.689], [2.016, 1.696, 13.872], [7.39, 0.494, 20.746], [2.133, 4.339, 21.225], [9.074, 7.012, 18.395], [1.558, 2.333, 18.113], [6.329, 1.99, 18.82], [5.403, 2.998, 17.456], [2.148, 10.067, 19.074], [9.127, 4.337, 21.227], [7.368, 5.748, 20.746], [0.174, 5.744, 18.436], [9.254, 8.725, 17.269], [3.862, 7.524, 17.977], [5.625, 4.341, 21.229], [2.134, 2.903, 22.753], [8.152, 0.003, 14.36], [2.132, 8.153, 22.754], [10.312, 10.444, 16.856], [1.982, 4.933, 19.124], [9.3, 1.844, 18.859], [7.386, 8.472, 20.944], [0.855, 0.13, 14.244], [5.627, 5.709, 22.707], [9.196, 9.667, 19.118], [3.87, 0.492, 20.741], [0.894, 2.38, 15.41], [5.633, 9.583, 21.225], [5.625, 2.902, 22.753], [2.686, 7.7, 15.002], [3.883, 8.468, 20.936], [5.289, 9.629, 18.825], [3.877, 1.752, 22.322], [1.849, 3.596, 16.635], [3.879, 3.216, 20.928], [5.578, 4.705, 19.034], [7.381, 7.001, 22.33], [0.385, 8.472, 20.934], [0.386, 5.749, 20.741], [7.375, 3.222, 20.934], [0.476, 0.807, 18.596], [0.385, 7.005, 22.324], [2.134, 9.589, 21.227], [3.886, 5.745, 20.745], [4.555, 7.513, 14.485], [5.746, 1.287, 12.428], [6.437, 7.328, 18.293], [7.378, 1.755, 22.325], [9.137, 8.151, 22.756], [4.134, 1.464, 17.441], [7.574, 10.006, 17.042], [1.039, 5.204, 13.067], [0.619, 7.361, 11.162], [8.656, 5.4, 10.472], [8.127, 0.818, 12.582], [9.182, 4.646, 19.2], [8.681, 2.417, 16.09], [3.115, 3.479, 14.858], [6.985, 9.493, 15.309], [3.789, 0.348, 18.772], [0.332, 10.432, 10.465], [10.271, 4.44, 16.906], [2.4, 3.958, 11.078], [7.265, 6.481, 12.988], [0.547, 9.816, 12.6]]}, "structure_after_r2SCAN": {"cell_angstrom": [10.5, 10.5, 28.0], "elements": "Si Si O O O Si O Si Si O O Si O O Si O O O O O O Si O O Si Si Si Si O O O Si O O O O Si O Si O O O O O Si O O O Si O O Si O Si O O Si O O O Si O Si O O O O O Si O Si O O O O Hf O Hf O Hf O O Hf O Hf Hf O O Hf O O O Hf O Hf O Hf O O O Hf O Hf O Hf Hf O Hf O O O O O O O O O O O O Hf O O O O Hf Hf O O Hf O O O Hf Hf Hf O Hf O O Hf O O O Li Li O Li O O O Ga Ga Li O Li O Li", "tags": "01101100010001111011011010111101100111011111110010010011101000001100010021211111222212222112121221111122111221211121212122121212122221222111221111111111111111", "positions_angstrom": [[5.265, 9.789, 6.3], [7.53, 5.791, 9.398], [3.866, 4.193, 17.36], [4.364, 3.748, 6.704], [6.429, 6.555, 10.337], [4.766, 4.044, 14.72], [2.082, 4.79, 7.355], [4.171, 7.804, 8.313], [0.012, 1.104, 7.026], [5.676, 9.475, 13.936], [4.382, 6.175, 8.032], [0.307, 8.926, 6.035], [2.952, 1.602, 7.51], [9.626, 2.083, 13.304], [8.824, 8.792, 11.366], [1.409, 3.421, 12.768], [7.207, 8.64, 11.546], [5.263, 8.869, 7.677], [9.94, 3.156, 10.942], [9.638, 7.848, 12.435], [6.665, 4.502, 8.825], [3.065, 9.454, 10.664], [1.835, 2.937, 9.273], [0.81, 10.486, 6.138], [1.492, 6.96, 15.698], [8.231, 9.89, 6.272], [5.383, 8.347, 17.832], [6.431, 7.221, 11.864], [5.267, 3.834, 13.179], [3.85, 0.871, 13.995], [0.596, 0.721, 8.525], [8.868, 4.035, 16.227], [1.19, 1.204, 11.848], [3.448, 6.298, 5.664], [4.139, 8.991, 5.374], [0.558, 7.729, 16.804], [4.874, 0.094, 13.056], [6.894, 3.012, 10.958], [2.056, 1.378, 8.843], [0.562, 6.47, 14.453], [9.329, 8.223, 9.865], [1.994, 5.764, 16.724], [4.874, 5.652, 15.01], [8.816, 4.919, 14.878], [10.111, 4.68, 10.418], [4.089, 9.887, 11.841], [1.498, 8.148, 5.244], [10.365, 4.466, 8.831], [0.195, 2.453, 12.166], [6.758, 9.815, 5.613], [2.825, 8.132, 7.455], [5.889, 3.408, 9.718], [8.307, 6.558, 8.124], [2.994, 7.885, 5.847], [3.861, 8.275, 9.815], [2.868, 0.335, 9.746], [5.629, 2.848, 12.004], [8.932, 0.849, 6.663], [1.624, 8.979, 11.128], [9.318, 9.075, 5.346], [3.603, 5.219, 6.924], [0.397, 2.699, 6.916], [4.455, 2.186, 7.311], [5.073, 0.924, 6.474], [4.584, 3.454, 10.799], [0.786, 5.477, 11.148], [5.297, 2.321, 8.71], [10.45, 8.149, 7.453], [1.056, 3.74, 8.025], [9.313, 10.289, 11.479], [9.045, 8.014, 8.283], [8.076, 9.159, 7.705], [2.238, 5.757, 22.739], [7.585, 4.513, 17.155], [9.234, 5.757, 22.735], [8.98, 6.734, 14.095], [4.955, 7.281, 12.535], [3.852, 5.691, 18.64], [8.377, 8.004, 15.511], [7.864, 0.778, 18.705], [9.227, 2.948, 22.795], [2.232, 0.506, 22.745], [0.485, 1.798, 22.373], [0.488, 0.545, 20.789], [9.813, 1.04, 15.102], [9.24, 9.636, 21.275], [9.238, 0.508, 22.746], [0.484, 3.271, 20.986], [3.986, 7.047, 22.371], [5.553, 8.532, 16.195], [5.786, 3.138, 15.564], [5.735, 8.197, 22.798], [7.577, 5.742, 18.715], [5.731, 0.506, 22.731], [2.094, 1.718, 13.886], [7.493, 0.54, 20.788], [2.236, 4.384, 21.267], [9.189, 7.025, 18.402], [1.665, 2.344, 18.141], [6.454, 2.045, 18.842], [5.502, 3.051, 17.496], [2.249, 10.096, 19.118], [9.231, 4.382, 21.269], [7.472, 5.793, 20.789], [0.275, 5.755, 18.465], [9.334, 8.752, 17.294], [3.984, 7.541, 18.005], [5.728, 4.386, 21.271], [2.238, 2.949, 22.796], [8.246, 0.034, 14.389], [2.236, 8.199, 22.797], [10.398, 10.48, 16.888], [2.081, 4.95, 19.154], [9.403, 1.865, 18.898], [7.49, 8.517, 20.986], [0.952, 0.152, 14.263], [5.731, 5.755, 22.749], [9.302, 9.688, 19.15], [3.974, 0.538, 20.784], [0.995, 2.405, 15.437], [5.736, 9.628, 21.268], [5.728, 2.947, 22.796], [2.786, 7.698, 15.018], [3.987, 8.513, 20.978], [5.376, 9.669, 18.843], [3.98, 1.797, 22.365], [1.947, 3.622, 16.667], [3.983, 3.261, 20.97], [5.679, 4.751, 19.07], [7.485, 7.046, 22.373], [0.488, 8.517, 20.976], [0.49, 5.794, 20.784], [7.478, 3.267, 20.976], [0.574, 0.829, 18.631], [0.488, 7.05, 22.367], [2.237, 9.635, 21.269], [3.99, 5.79, 20.787], [4.653, 7.526, 14.511], [5.818, 1.285, 12.416], [6.573, 7.4, 18.318], [7.481, 1.8, 22.367], [9.241, 8.197, 22.798], [4.232, 1.522, 17.481], [7.663, 10.042, 17.069], [1.119, 5.233, 13.071], [0.657, 7.381, 11.175], [8.667, 5.393, 10.47], [8.234, 0.847, 12.629], [9.283, 4.687, 19.24], [8.768, 2.447, 16.113], [3.215, 3.516, 14.88], [7.07, 9.536, 15.33], [3.878, 0.393, 18.8], [0.377, 10.45, 10.488], [10.355, 4.453, 16.938], [2.436, 3.956, 11.07], [7.326, 6.494, 13.007], [0.604, 9.823, 12.635]]}, "run_times": ["melt and quench of 2 cells with the learned potential PET-MAD, 64 runs (158 atoms): 2,067 to 6,569 s each on 4 vCPUs (AMD EPYC, Intel Xeon).", "r²SCAN relaxation, 126 runs (158 atoms): 96 to 869 s each on 16 vCPUs (AMD EPYC, Intel Xeon).", "HSE06 single point, 4 runs (158 atoms): 362 to 880 s each on 16 vCPUs (AMD EPYC, Intel Xeon)."]}